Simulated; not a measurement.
{"formula": "MoNi5Pt6", "space_group": "Cmmm", "property": "relaxed structure and formation energy", "method": {"name": "r²SCAN", "program": "dft", "known_error": "On magnetic metals in our tests, it missed measured formation enthalpies by 0.08 eV per atom and volumes by 2% on average. Its competing phases and elements may have used any of our builds. Put on one zero, their energies agreed within 0.13 meV per atom in nine of ten, but about one magnetic run in fifty ended in another state."}, "notes": ["A learned potential took the relaxation's first steps, and DFT finished it. No distortion of lower symmetry was looked for, except any that an order of spins or orbitals brings, so the crystal may be unstable against one.", "The values with spin–orbit coupling rest on a further run, with no atom moved and the spins started along c. All the others leave it out.", "The hull is built from a list of measured and predicted phases of these elements, in the same method. Most of those were relaxed by a learned potential and then loosely by DFT, which in a few left the potential's cell as it was.", "In our tests the cohesive energies of 22 transition metals missed by 0.4 eV per atom on average, and a compound carries its elements' errors in proportion.", "The states at the Fermi level are averaged over about 0.1 eV.", "A label such as Ni1 counts that element's sites, in the structure's order.", "The formation energy is relative to bcc Mo, ferromagnetic fcc Ni and fcc Pt.", "Our list of phases has no other structure of this formula, so none was compared.", "r²SCAN can give a metal moments that are too large, or that the real one lacks, and can choose the wrong order."], "values": {"formation_energy_eV_per_atom": -0.175, "energy_above_hull_meV_per_atom": 13, "cohesive_energy_eV_per_atom": 5.42, "band_gap_eV": 0.0, "states_at_fermi_level_per_eV_per_atom": 0.94, "unenhanced_sommerfeld_coefficient_mJ_per_K2_per_mol_of_atoms": 2.21, "density_g_per_cm3": 16.07, "volume_Å3_per_atom": 13.43, "magnetic_order": "ferromagnetic", "kind_of_order_is_decided_in_this_method": true, "net_moment_μB_per_formula_unit": 4.15, "formation_energy_with_spin_orbit_eV_per_atom": -0.169, "band_gap_with_spin_orbit_eV": 0.0, "states_at_fermi_level_with_spin_orbit_per_eV_per_atom": 0.97, "dimensions_of_bonding": 3, "is_polar": false, "nearest_neighbours_Å": {"Ni–Pt": 2.62, "Mo–Pt": 2.65}, "neighbours": {"Mo": "8 Pt (4 at 2.65 and 4 at 2.68 Å) and 4 Ni at 2.67 Å [cuboctahedron]", "Ni1": "8 Pt (4 at 2.65 and 4 at 2.66 Å) and 4 Ni at 2.67 Å [cuboctahedron]", "Ni2": "8 Pt (2 at 2.62, 4 at 2.67 and 2 at 2.69 Å), 2 Mo at 2.67 Å and 2 Ni at 2.77 Å [cuboctahedron]", "Ni3": "8 Pt (2 at 2.62, 4 at 2.64 and 2 at 2.66 Å) and 4 Ni (2 at 2.67 and 2 at 2.77 Å) [cuboctahedron]", "Pt1": "6 Ni (4 at 2.62 and 2 at 2.66 Å), 2 Mo at 2.65 Å and 4 Pt at 2.71 Å [cuboctahedron]", "Pt2": "7 Ni at 2.64 to 2.69 Å, 1 Mo at 2.68 Å and 4 Pt (2 at 2.68 and 2 at 2.71 Å) [cuboctahedron]"}, "shortest_distances_of_other_pairs_Å": {"Mo–Mo": 3.82}, "lowest_mixture_of_other_formulas": [{"formula": "NiPt", "space_group": "P4/mmm", "share_of_atoms": 0.583, "formation_energy_eV_per_atom": -0.132, "structure_is_from": "the Materials Project"}, {"formula": "MoPt2", "space_group": "Immm", "share_of_atoms": 0.25, "formation_energy_eV_per_atom": -0.387, "structure_is_from": "the Materials Project"}, {"formula": "Ni3Pt", "space_group": "Pm-3m", "share_of_atoms": 0.167, "formation_energy_eV_per_atom": -0.09, "structure_is_from": "the Materials Project"}], "energy_above_that_mixture_meV_per_atom": 13}, "structure": {"cell": {"a": 3.821, "b": 11.468, "c": 7.358}, "sites": [["Mo", "2a", 0, 0, 0], ["Ni", "2d", 0, 0, 0.5], ["Ni", "4i", 0, 0.3372, 0], ["Ni", "4j", 0, 0.3377, 0.5], ["Pt", "4l", 0, 0.5, 0.2489], ["Pt", "8n", 0, 0.168, 0.2532]], "relaxed_in": "r²SCAN", "before_relaxation": {"source": "a calculated one from the Open Quantum Materials Database", "space_group": "Cmmm", "cell": {"a": 3.855, "b": 11.524, "c": 7.424}, "sites": [["Mo", "2a", 0, 0, 0], ["Ni", "2d", 0, 0, 0.5], ["Ni", "4i", 0, 0.3367, 0], ["Ni", "4j", 0, 0.3363, 0.5], ["Pt", "4l", 0, 0.5, 0.25], ["Pt", "8n", 0, 0.1677, 0.2527]]}}, "run_times": {"relaxation_and_ground_state": ["The learned potential PET-OMat, first guess at the structure, which DFT may not use (12 atoms): 10 s on 4 vCPUs (AMD EPYC).", "r²SCAN single point, 2 runs (12 atoms): 15 s (300 k-points, light settings) and 19 s (60 k-points, spin-polarised) on 4 vCPUs (AMD EPYC).", "r²SCAN single point, 30 runs (spin-polarised): from 8 s (12 atoms, 288 k-points, light settings) to 3.4 min (48 atoms, 80 k-points, light settings) on 16 vCPUs (AMD EPYC), summing to 26 min.", "r²SCAN relaxation (12 atoms, 240 k-points, spin-polarised, 5 steps): 18 s on 16 vCPUs (AMD EPYC).", "r²SCAN single point with band energies (12 atoms, 600 k-points, bands at 244 k-points, spin-polarised): 43 s on 16 vCPUs (AMD EPYC).", "r²SCAN single point with density of states (12 atoms, 108 k-points, 864-point k-mesh for the density of states, spin-polarised): 20 s on 16 vCPUs (AMD EPYC).", "r²SCAN+SOC single point with density of states (12 atoms, 108 k-points, 864-point k-mesh for the density of states): 63 s on 16 vCPUs (AMD EPYC).", "Together these used 7.6 vCPU-hours."]}}